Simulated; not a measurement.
{"formula": "Li3Mn2US6", "space_group": "C2/m", "property": "Bader charges", "method": {"name": "r²SCAN, with Bader's analysis of the density", "program": "our DFT code", "known_error": "In our tests on over 100 crystals, our DFT code's and VASP's mean charges of an element differed by 0.01 e in the median, and by about 0.3 e at most, in perchlorates, where our DFT code's match a calculation with all the electrons."}, "notes": ["A Bader charge is not an oxidation state: in a salt it's usually smaller, and in an alloy it also counts how the atoms share the space.", "Our own script averages the atoms' charges, and gives any maximum of the density on a bond between two like atoms of a non-metal or metalloid to those atoms.", "The values leave out spin–orbit coupling.", "The remaining notes are on the crystal's structure and ground state.", "A partly filled 5f shell has several states in r²SCAN, and a calculation can end in one that is up to 0.1 eV per atom above the lowest, with another gap and another ranking of the magnetic orders.", "The ground state's moments on uranium are the spins alone, without the orbital moments that spin–orbit coupling brings. The real moments on uranium, and their order, may be quite different, or they may vanish.", "r²SCAN puts the filled 5f levels of uranium too high and the empty ones too low, so the real gap may be much wider than r²SCAN's.", "With spin–orbit coupling a gap in r²SCAN is usually too narrow, so it needn't be nearer the real one than the gap without.", "r²SCAN can choose the wrong magnetic order, or give one to a crystal that really has none."], "caution": "The crystal's structure or ground state is in some doubt; see the notes after the results.", "structure": {"cell": {"a": 6.407, "b": 11.097, "c": 6.486, "beta": 109.18}, "sites": [["Li", "2a", 0, 0, 0], ["Li", "4g", 0, 0.3336, 0], ["Mn", "4h", 0, 0.1669, 0.5], ["U", "2d", 0, 0.5, 0.5], ["S", "4i", 0.2438, 0, 0.7417], ["S", "8j", 0.2489, 0.3317, 0.7431]], "relaxed_in": "r²SCAN", "starting_structure": "a calculated one from the Alexandria database"}, "values": {"mean_charges_e": {"Li": 0.9, "Mn": 1.29, "U": 2.17, "S": -1.24}, "mean_basin_volumes_Å3": {"Li": 3.7, "Mn": 11.4, "U": 17.7, "S": 27.7}}, "ground_state": {"method": "r²SCAN", "program": "our DFT code", "energy_above_hull_meV_per_atom": 0, "magnetic_order": "antiferromagnetic", "kind_of_order_is_decided_in_this_method": false}, "notes_on_the_results": {"notes": ["The remaining notes are on the crystal's structure and ground state.", "The magnetic order is undecided, since the lowest states are too close to rank with confidence.", "The gap depends on the order: in r²SCAN and on the same k-points, another state, with a net moment of 1.0 μB per formula unit, has a gap that is 0.13 eV narrower."]}, "run_times": {"this_property": ["Our DFT code, r²SCAN single point with Bader charges (24 atoms, 96 k-points, spin-polarised): 59 s on 16 vCPUs (Intel Xeon)."]}}